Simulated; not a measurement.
{"material": "amorphous SiO₂/largely crystalline HfO₂ with an oxide layer of In, at 3.6×10¹⁴ cations/cm²", "family": "thinner and thicker dipole layers between amorphous silica and largely crystalline hafnia", "design": {"dopant": "In", "codopant": null, "share": 50, "cations": 4}, "added_cations_1e14_per_cm2": {"In": 3.63}, "method": "Learned potentials made this structure. NEP89 quenched the two films, and PET-MAD relaxed them, and then, with every mass set to 25 u, melted the middle of the stack at 5000 K, held it at 3200 K for 4.5 ps, cooled it to 1400 K in 9 ps and then to 100 K, and relaxed it. r²SCAN at 500 eV (PAW, Γ point, dipole correction) then relaxed it for up to 12 steps, towards 0.12 eV/Å. Atoms tagged 0 stayed where the potentials put them, and those tagged 2 moved as one body. The undoped stacks' and crystalline oxides' values were calculated beforehand in the DFT code, with the same PAW files. A threshold shift is the vacuum step of a blank, which is the same stack with a layer of HfO₂, less this stack's. The blank's layer has as many cations as this one. What HSE06 adds to the blank is taken from a blank with eight. No cell was tested for whether bonds still join the silica to the hafnia.", "check_against_measurements": "At this dose the method failed its check. With La, Al and Y, mean shifts from the blank were 0.165 V off, where predicting no shift gives 0.166, though the three came out in the measured order. From the stack with no layer, which wasn't the check's zero, they were 0.05 V off. The measured values were interpolated or scaled from other doses, and the other elements and quantities are unchecked at this one. No measured shift was compared for In.", "limits": "There is no silicon channel, gate metal or fixed charge, and the layer was put at the interface by hand. The potentials have no explicit long-range electrostatics. PET-MAD's energies favour large dipoles more than r²SCAN's do, so it probably exaggerates differences between layers. The slab's free faces can set its gap. The melt's height is fixed by an assumed volume for each oxide, which the added thickness mostly repeats.", "note": "This is one small glass. Its step scatters from glass to glass by 0.6 to 1.2 V, depending on the layer, so only the mean of many is a prediction. A state's shares are as the DFT code divides it among the atoms, and another division would give other shares.", "zero_of_the_shifts": "The blank only adds HfO₂ to HfO₂, which should shift nothing, yet its vacuum step lies 0.21 ± 0.05 V from that of the stack with no layer, for an unknown cause. So the zero of these shifts is unsure by about that much, and those from the blank were mostly more negative than the measured ones. This layer's mean shift is negative from the blank and positive from the stack with no layer, so the calculation doesn't show which way it moves a threshold.", "threshold_shift_of_all_cells_V": {"mean": -0.152, "standard_error": 0.062, "cells": 127, "mean_from_the_stack_with_no_layer": 0.06}, "r2SCAN": {"vacuum_step_hafnia_less_silica_eV": -2.206, "slab_gap_eV": 3.808, "highest_filled_state_shares": {"O": 0.95, "Si": 0.03, "Hf": 0.01, "In": 0.01}, "lowest_empty_state_shares": {"O": 0.55, "Si": 0.03, "Hf": 0.29, "In": 0.14}, "threshold_shift_V": 0.354, "largest_force_left_eV_per_angstrom": 0.465, "dopants": {"In": {"effective_coordination_number": 4.71, "oxygen_bond_angstrom": 2.126, "share_of_its_oxygens_on_Si": 0.63, "share_of_its_oxygens_on_Hf": 0.58}}, "Si_O_Si_bridges": 40, "oxygens_on_one_Si": 16, "O_O_bonds": 0}, "structure_from_the_learned_potentials": {"cell_angstrom": [10.5, 10.5, 28.0], "elements": "O O O O Si O Si O O O O O Si O O Si Si Si O Si Si O O O Si O Si O O Si O O O Si O O O O O Si Si O O Si O O O O O Si Si O O O O O O Si Si O Si O O O Si Si O O Si O O Si O O Hf Hf O O O O O O O O O Hf Hf O Hf O Hf Hf Hf Hf O O Hf O Hf O O O O O O O O Hf Hf O Hf Hf Hf O O O Hf O O O O O O Hf O Hf O O O O O O Hf Hf O O O Hf O O O O Hf Hf O In O In O In O In O O", "tags": "1011000011011110101110010000111011011111000100010111010000001110010100101121121211222112121112222122121112122222112222212112111112122121111222121111111111", "positions_angstrom": [[2.848, 10.277, 12.191], [8.443, 6.073, 7.944], [8.079, 2.936, 11.812], [4.077, 8.858, 9.709], [9.724, 2.888, 8.425], [2.887, 0.908, 8.13], [4.263, 3.494, 7.097], [10.034, 6.24, 5.934], [0.871, 9.273, 10.161], [1.829, 2.283, 13.354], [4.219, 4.968, 6.431], [9.433, 6.488, 10.56], [4.254, 2.414, 10.039], [10.267, 5.501, 18.985], [0.846, 6.831, 12.475], [7.697, 0.242, 5.955], [1.724, 2.977, 11.933], [8.454, 5.959, 6.311], [9.17, 0.459, 11.695], [2.252, 6.145, 12.087], [6.734, 6.768, 15.497], [3.634, 6.554, 8.292], [2.22, 6.694, 6.128], [0.246, 2.621, 11.346], [1.938, 1.7, 7.043], [7.77, 4.581, 5.72], [6.352, 8.117, 6.214], [4.83, 7.526, 6.07], [7.539, 4.718, 9.953], [5.199, 9.77, 10.537], [6.53, 4.771, 12.507], [3.028, 2.708, 6.341], [8.907, 8.824, 9.103], [8.882, 5.488, 9.403], [8.655, 2.882, 7.238], [9.062, 1.934, 9.562], [0.022, 0.248, 16.691], [5.288, 6.668, 10.475], [2.823, 2.336, 10.85], [9.297, 1.949, 11.155], [7.491, 9.409, 8.598], [9.236, 10.458, 5.511], [0.541, 7.594, 8.029], [9.225, 9.94, 12.987], [6.641, 9.567, 5.482], [3.904, 3.24, 8.69], [10.012, 4.357, 9.06], [6.679, 9.739, 9.955], [6.643, 8.289, 7.797], [3.934, 7.163, 9.764], [6.855, 3.926, 11.165], [7.847, 10.217, 13.796], [7.672, 0.173, 7.589], [9.264, 8.377, 12.505], [0.144, 10.117, 7.796], [0.609, 8.67, 5.627], [5.844, 3.1, 6.926], [0.024, 8.908, 8.877], [0.727, 7.261, 6.428], [7.322, 1.73, 5.403], [9.757, 6.849, 12.164], [1.987, 4.549, 11.892], [2.645, 6.786, 10.64], [1.306, 0.767, 5.871], [0.179, 10.134, 6.166], [4.063, 10.023, 13.195], [0.671, 2.4, 7.844], [5.539, 3.121, 10.716], [3.73, 6.478, 6.695], [7.495, 7.1, 5.668], [4.646, 0.793, 10.169], [7.357, 3.101, 6.309], [6.382, 7.398, 14.109], [2.215, 2.144, 18.596], [7.44, 7.206, 22.169], [0.738, 3.612, 18.444], [3.455, 6.364, 13.139], [8.588, 1.956, 22.597], [4.676, 3.722, 17.054], [8.914, 3.707, 20.784], [9.718, 2.922, 14.23], [7.014, 2.627, 14.742], [3.338, 5.452, 22.595], [0.94, 3.703, 20.591], [0.901, 8.955, 22.55], [6.551, 0.285, 18.31], [0.974, 0.4, 18.423], [8.589, 8.954, 22.597], [8.161, 4.036, 13.849], [6.189, 3.708, 20.585], [3.964, 9.045, 16.626], [0.587, 1.625, 14.758], [1.039, 7.078, 18.414], [7.44, 3.706, 22.171], [3.344, 8.959, 22.594], [6.148, 8.957, 22.538], [4.78, 8.958, 21.064], [2.171, 2.094, 15.959], [10.032, 8.956, 21.075], [3.343, 1.956, 22.593], [7.551, 10.432, 16.581], [3.659, 3.706, 20.776], [2.762, 10.314, 17.52], [10.258, 7.24, 16.915], [2.815, 7.475, 17.331], [3.664, 7.206, 20.784], [2.131, 5.154, 18.108], [4.779, 1.958, 21.064], [7.443, 0.204, 22.17], [0.899, 1.957, 22.552], [10.031, 1.957, 21.076], [2.193, 3.704, 22.174], [3.616, 1.826, 17.196], [10.217, 1.915, 19.007], [8.912, 7.209, 20.779], [6.143, 5.457, 22.541], [2.193, 7.206, 22.175], [6.19, 7.204, 20.582], [0.942, 7.209, 20.59], [7.504, 5.314, 15.429], [3.663, 0.209, 20.777], [4.921, 5.639, 18.95], [4.988, 1.88, 18.937], [2.198, 0.205, 22.176], [10.203, 3.855, 16.827], [3.876, 5.59, 17.339], [7.74, 9.001, 18.758], [10.466, 10.425, 13.908], [7.427, 2.109, 18.254], [0.895, 5.46, 22.542], [5.146, 8.873, 18.481], [8.586, 5.459, 22.594], [4.777, 5.455, 21.066], [6.268, 3.605, 18.496], [6.147, 1.959, 22.538], [4.97, 0.75, 13.752], [7.361, 5.381, 18.283], [6.592, 7.391, 18.474], [5.13, 0.435, 16.645], [8.916, 0.206, 20.785], [0.942, 0.205, 20.595], [6.191, 0.205, 20.584], [6.611, 0.768, 14.879], [10.027, 5.459, 21.07], [9.062, 5.703, 13.067], [2.431, 0.042, 10.071], [5.346, 6.863, 16.495], [9.173, 9.153, 16.989], [5.168, 9.252, 12.096], [5.381, 6.656, 12.513], [7.67, 7.567, 16.586], [9.042, 5.497, 17.008], [3.805, 9.19, 14.641], [0.223, 8.969, 18.862]]}, "structure_after_r2SCAN": {"cell_angstrom": [10.5, 10.5, 28.0], "elements": "O O O O Si O Si O O O O O Si O O Si Si Si O Si Si O O O Si O Si O O Si O O O Si O O O O O Si Si O O Si O O O O O Si Si O O O O O O Si Si O Si O O O Si Si O O Si O O Si O O Hf Hf O O O O O O O O O Hf Hf O Hf O Hf Hf Hf Hf O O Hf O Hf O O O O O O O O Hf Hf O Hf Hf Hf O O O Hf O O O O O O Hf O Hf O O O O O O Hf Hf O O O Hf O O O O Hf Hf O In O In O In O In O O", "tags": "1011000011011110101110010000111011011111000100010111010000001110010100101121121211222112121112222122121112122222112222212112111112122121111222121111111111", "positions_angstrom": [[2.682, 10.361, 12.024], [8.443, 6.073, 7.944], [8.107, 3.001, 11.77], [4.052, 8.905, 9.588], [9.724, 2.888, 8.425], [2.887, 0.908, 8.13], [4.263, 3.494, 7.097], [10.034, 6.24, 5.934], [0.869, 9.228, 10.164], [1.844, 2.256, 13.362], [4.219, 4.968, 6.431], [9.446, 6.492, 10.552], [4.269, 2.462, 10.052], [10.337, 5.961, 18.489], [0.873, 6.935, 12.444], [7.697, 0.242, 5.955], [1.776, 3.046, 11.967], [8.454, 5.959, 6.311], [9.443, 0.579, 11.728], [2.285, 6.223, 12.136], [6.742, 7.103, 15.165], [3.634, 6.554, 8.292], [2.22, 6.694, 6.128], [0.296, 2.808, 11.336], [1.938, 1.7, 7.043], [7.77, 4.581, 5.72], [6.352, 8.117, 6.214], [4.83, 7.526, 6.07], [7.54, 4.735, 9.893], [5.164, 9.83, 10.413], [6.579, 4.872, 12.424], [3.028, 2.708, 6.341], [8.905, 8.826, 9.11], [8.897, 5.499, 9.385], [8.655, 2.882, 7.238], [9.114, 1.937, 9.584], [-0.06, 0.754, 16.441], [5.356, 6.777, 10.363], [2.871, 2.458, 10.89], [9.378, 2.069, 11.168], [7.491, 9.409, 8.598], [9.236, 10.458, 5.511], [0.541, 7.594, 8.029], [9.098, 10.008, 12.892], [6.641, 9.567, 5.482], [3.904, 3.24, 8.69], [10.012, 4.357, 9.06], [6.676, 9.777, 9.936], [6.643, 8.289, 7.797], [3.956, 7.217, 9.713], [6.884, 3.961, 11.121], [7.619, 10.389, 13.373], [7.672, 0.173, 7.589], [9.244, 8.464, 12.406], [0.144, 10.117, 7.796], [0.609, 8.67, 5.627], [5.844, 3.1, 6.926], [0.024, 8.908, 8.877], [0.727, 7.261, 6.428], [7.322, 1.73, 5.403], [9.782, 6.944, 12.118], [2.04, 4.619, 12.07], [2.744, 6.795, 10.683], [1.306, 0.767, 5.871], [0.179, 10.134, 6.166], [3.966, 10.209, 12.95], [0.671, 2.4, 7.844], [5.562, 3.158, 10.717], [3.73, 6.478, 6.695], [7.495, 7.1, 5.668], [4.637, 0.851, 10.1], [7.357, 3.101, 6.309], [6.493, 7.66, 13.731], [2.392, 2.513, 18.428], [7.51, 7.68, 21.693], [0.799, 4.006, 17.779], [3.49, 6.479, 13.194], [8.658, 2.431, 22.121], [4.673, 4.165, 16.583], [8.984, 4.182, 20.308], [9.581, 2.887, 13.982], [6.84, 2.9, 14.526], [3.408, 5.927, 22.118], [1.01, 4.178, 20.115], [0.971, 9.43, 22.074], [6.658, 0.756, 17.856], [1.051, 0.862, 18.053], [8.659, 9.429, 22.121], [8.132, 4.236, 13.812], [6.259, 4.183, 20.108], [4.009, 9.493, 16.35], [0.455, 1.817, 14.709], [1.087, 7.56, 17.965], [7.51, 4.181, 21.694], [3.414, 9.434, 22.117], [6.218, 9.432, 22.062], [4.85, 9.433, 20.588], [1.75, 2.831, 16.087], [10.102, 9.431, 20.599], [3.413, 2.431, 22.117], [7.528, 10.796, 16.104], [3.729, 4.181, 20.3], [2.72, 10.85, 16.939], [10.387, 7.759, 16.407], [2.896, 7.953, 17.043], [3.734, 7.681, 20.308], [2.14, 5.59, 17.537], [4.849, 2.433, 20.588], [7.513, 0.68, 21.694], [0.969, 2.432, 22.076], [10.101, 2.432, 20.6], [2.263, 4.179, 21.698], [3.611, 2.326, 16.91], [10.297, 2.409, 18.533], [8.982, 7.684, 20.303], [6.213, 5.932, 22.065], [2.263, 7.681, 21.699], [6.26, 7.679, 20.106], [1.012, 7.684, 20.114], [7.304, 5.565, 15.257], [3.733, 0.684, 20.301], [4.923, 6.032, 18.478], [5.06, 2.37, 18.456], [2.268, 0.68, 21.7], [10.011, 4.342, 16.314], [3.896, 6.034, 16.859], [7.81, 9.476, 18.271], [10.102, 10.361, 14.137], [7.481, 2.594, 17.778], [0.965, 5.935, 22.066], [5.19, 9.38, 18.158], [8.656, 5.934, 22.118], [4.847, 5.93, 20.59], [6.332, 4.112, 17.999], [6.217, 2.434, 22.061], [4.804, 1.029, 13.371], [7.419, 5.905, 17.976], [6.677, 7.899, 18.07], [5.131, 0.883, 16.271], [8.986, 0.681, 20.308], [1.012, 0.68, 20.119], [6.261, 0.68, 20.108], [6.46, 1.044, 14.482], [10.097, 5.934, 20.594], [9.11, 5.853, 13.1], [2.367, 0.056, 9.958], [5.407, 7.399, 16.162], [9.252, 9.582, 16.163], [5.043, 9.351, 11.961], [5.366, 6.713, 12.373], [7.798, 7.908, 16.125], [9.078, 6.08, 16.652], [3.808, 9.43, 14.4], [0.356, 9.429, 18.446]]}, "run_times": ["melt and quench of 2 cells with the learned potential PET-MAD, 64 runs (154 atoms): 1,990 to 5,156 s each on 4 vCPUs (AMD EPYC, Intel Xeon).", "r²SCAN relaxation, 127 runs (154 atoms): 94 to 569 s each on 16 vCPUs (AMD EPYC, Intel Xeon).", "HSE06 single point, 4 runs (154 atoms): 332 to 412 s each on 16 vCPUs (AMD EPYC)."]}